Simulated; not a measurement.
{"formula": "CdP2", "space_group": "Pna2_1", "property": "Seebeck coefficient against doping and temperature", "of": {"carriers": "electrons"}, "method": {"name": "Boltzmann equation at a constant relaxation time, on r²SCAN's bands with spin–orbit coupling", "program": "The DFT code and BoltzTraP2 26.3.1", "known_error": "In our only tests with gaps over 1 eV in r²SCAN, on three oxides and TiCoSb, whose gaps reach 2.2 eV, it fell short of all 14 measured coefficients, typically by a third. Our checks add no k-points between the lines that a note describes, so a value can occasionally be off by several times what they show, above all where many bands cross near an edge, as in a supercell."}, "notes": ["Each mass is that of one parabolic band with as many electrons and the same conductivity or Seebeck coefficient.", "The values without an axis are for grains of all orientations side by side.", "While one sign of carrier conducts, the coefficient depends on how the relaxation time changes with energy, and not on its length. The second set of values has scattering in proportion to the density of states, which in doped crystals missed measurements by more, nearly always falling short, and sometimes had the wrong sign.", "The highest power factor is sought among the dopings of 10¹⁷ to 10²¹ per cm³ that give the coefficient the carriers' own sign, and leave the Fermi level within 0.5 eV of the gap.", "Doping only moves the Fermi level in the static crystal's bands, which is crude at 10²¹ per cm³. Phonon drag and polarons are left out, and whether the crystal can be so doped or so heated isn't calculated.", "The remaining notes are on the crystal's structure and ground state.", "The gap in r²SCAN is typically 20 to 30% too narrow, by our tests."], "values": {"net_doping_per_cm3": [1e+18, 1e+19, 1e+20, 1e+21], "seebeck_coefficient_microvolt_per_K": {"300 K": [-535, -339, -161, -46], "600 K": [-636, -439, -247, -84], "900 K": [-689, -491, -295, -117]}, "seebeck_coefficient_with_scattering_by_density_of_states_microvolt_per_K": {"300 K": [-472, -277, -108, -41], "600 K": [-580, -383, -197, -64], "900 K": [-639, -442, -249, -83]}, "seebeck_coefficient_by_axis_microvolt_per_K": {"a": {"300 K": [-542, -345, -163, -31], "600 K": [-625, -427, -233, -67], "900 K": [-672, -474, -278, -104]}, "b": {"300 K": [-535, -338, -156, -43], "600 K": [-629, -431, -239, -81], "900 K": [-681, -483, -288, -113]}, "c": {"300 K": [-531, -336, -164, -53], "600 K": [-647, -450, -260, -92], "900 K": [-701, -503, -308, -123]}}, "conductivity_over_relaxation_time_1e18_per_ohm_m_s": {"300 K": [0.042, 0.42, 3.8, 30], "600 K": [0.035, 0.35, 3.4, 30], "900 K": [0.032, 0.32, 3.2, 28]}, "conductivity_over_relaxation_time_by_axis_1e18_per_ohm_m_s": {"a": {"300 K": [0.028, 0.28, 2.6, 16], "600 K": [0.023, 0.23, 2.2, 16], "900 K": [0.02, 0.2, 1.9, 15]}, "b": {"300 K": [0.044, 0.44, 4.0, 28], "600 K": [0.036, 0.35, 3.4, 27], "900 K": [0.031, 0.31, 3.0, 26]}, "c": {"300 K": [0.055, 0.54, 4.7, 47], "600 K": [0.048, 0.47, 4.6, 46], "900 K": [0.046, 0.46, 4.5, 44]}}, "undoped_seebeck_coefficient_microvolt_per_K": {"900 K": -136}, "undoped_seebeck_coefficient_with_scattering_by_density_of_states_microvolt_per_K": {"900 K": -261}, "undoped_seebeck_coefficient_by_axis_microvolt_per_K": {"a": {"900 K": null}, "b": {"900 K": -106}, "c": {"900 K": -276}}, "undoped_conductivity_over_relaxation_time_1e18_per_ohm_m_s": {"900 K": 0.00051}, "undoped_conductivity_over_relaxation_time_by_axis_1e18_per_ohm_m_s": {"a": {"900 K": 0.00036}, "b": {"900 K": 0.00051}, "c": {"900 K": 0.00066}}, "undoped_carriers_of_each_sign_per_cm3": {"900 K": 9200000000000000.0}, "fermi_level_above_the_conduction_band_bottom_eV": {"300 K": [-0.1, -0.04, 0.04, 0.21], "600 K": [-0.25, -0.13, -0.01, 0.2], "900 K": [-0.43, -0.26, -0.07, 0.19]}, "conductivity_mass_in_electron_masses": {"300 K": [0.67, 0.68, 0.75, 0.92], "600 K": [0.8, 0.8, 0.83, 0.95], "900 K": [0.88, 0.88, 0.89, 1.0]}, "seebeck_mass_in_electron_masses": {"300 K": [1.4, 1.4, 1.5, 1.5], "600 K": [1.5, 1.5, 1.5, 1.5], "900 K": [1.5, 1.5, 1.5, 1.5]}, "highest_power_factor_over_relaxation_time_1e10_W_per_m_K2_s": {"300 K": 10, "600 K": 27, "900 K": 42}, "doping_at_that_power_factor_per_cm3": {"300 K": 3e+20, "600 K": 4e+20, "900 K": 5e+20}, "seebeck_coefficient_at_that_power_factor_microvolt_per_K": {"300 K": -107, "600 K": -148, "900 K": -161}, "gap_of_these_bands_eV": 1.62}, "structure": {"cell": {"a": 9.932, "b": 5.434, "c": 5.202}, "sites": [["Cd", "4a", 0.1521, 0.101, 0], ["P", "4a", 0.0065, 0.7259, 0.1488], ["P", "4a", 0.1201, 0.441, 0.3456]], "relaxed_in": "r²SCAN", "starting_structure": "a measured one from the Crystallography Open Database"}, "ground_state": {"method": "r²SCAN", "program": "dft", "energy_above_hull_meV_per_atom": 0, "magnetic_order": "none"}, "notes_on_the_results": {"notes": ["The bands have a gap of 1.62 eV, against a gap of 1.63 eV without spin–orbit coupling.", "Within 0.3 eV of their bottom, the conduction bands have minima at a point near k = (0.5, 0.11, 0.07) (4 valleys). Here k is in the reciprocal axes of the conventional cell. Valleys with a barrier of under 15 meV between them count as one. Where two bands cross, the interpolation can make the crossing look like a valley.", "The sums count the calculated bands' states within 1.2 eV of the band edges, with BoltzTraP2's limit on the Fermi function's argument (fd._FD_XMAX) set to 60. For the second set, our script finds the mean squared velocity at each energy in bins of 0.005 meV, on up to eight randomly shifted k-meshes.", "BoltzTraP2 interpolated the bands from 914 k-points that symmetry leaves distinct, and misses further points near the edges by about 2 meV. The crystal's lattice planes lie up to 9.9 Å apart, so each k-point near a band edge was put on a line of 12 across the zone, at right angles to those planes. As a check, the sums were repeated with lines of half as many, and with a Fourier series that is smoother from one line to the next, each time with other random shifts. That changes the given tables of Seebeck coefficients and conductivities by 3% or less, with a coefficient's size taken as at least 86 μV/K and at most 500. Any that it changes by over 5%, or doesn't give, is null, as is an axis's coefficient wherever its conductivity is. So is any mass or power factor that rests on one, or itself changes by over 10%, or whose best doping isn't settled.", "The undoped values hang on the gap, and the coefficient above all on the assumption that electrons and holes have the same relaxation time. At 900 K they hold only for a perfect crystal, since a real one's defects can outnumber so few carriers. At 300 and 600 K so few carriers cross the gap that they aren't given."]}, "run_times": {"this_property": ["r²SCAN+SOC single point with band energies, 7 runs (12 atoms, 36 k-points): from 30 s (bands at 36 k-points) to 5.9 min (bands at 179 k-points) on 16 vCPUs, summing to 19 min.", "BoltzTraP2, band interpolation and Boltzmann transport, 3 runs (12 atoms, 24 bands): from 46 s (914 irreducible k-points) to 65 s (697 irreducible k-points) on 4 vCPUs (AMD EPYC), summing to 2.7 min.", "BoltzTraP2, band interpolation and search for valleys (12 atoms, 24 bands, 369 irreducible k-points): 13 s on 4 vCPUs (Intel Xeon).", "Together these used 5.1 vCPU-hours."]}}